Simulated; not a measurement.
{"series": "Displacing Ga, bonded to 4 As, in InGaAs2 (CuAu-ordered zinc blende structure)", "what_changes": "the kick's direction (indexed in pseudo-cubic axes)", "about": "These values are gathered from the members' own records, and the series may have further members that aren't given here. A pair of members is compared in the methods that have both. The methods disagree on it if two put it in opposite orders, each by more than any stated margin, and it's otherwise too close to tell if one is within that margin. Signs are counted likewise. A percentage is null where the mean size is within the margin. Agreement between methods doesn't show that they're right.", "quantities": [{"quantity": "the threshold displacement energy for any lasting damage, in eV", "methods_and_checks": ["Molecular dynamics in r²SCAN, in VASP, from rest, in cells of about 140 to 200 atoms. The damage may be among any of the crystal's elements, and not only the struck one. In tetrahedral semiconductors this method passed its check against measurements. It sets r²SCAN's least threshold for a vacancy and an interstitial, over 10 to 16 directions, against one study's least threshold for each atom, as measured by irradiation with electrons: Si in Si, 10.4 against 12.9 eV (−19%, Loferski and Rappaport, Phys. Rev. 111, 432 (1958)); Ge in Ge, 9.52 against 14.5 eV (−34%, Loferski and Rappaport, Phys. Rev. 111, 432 (1958)); C in diamond, 31.1 against 35 eV (−11%, Phys. Rev. B 14, 3690 (1976)); C in SiC (3C), 18 against 21 eV (−14%, Limoge, C. R. Physique 9, 370 (2008)); As in GaAs, 10.4 against 10 eV (+4%, Barry et al., IEEE Trans. Nucl. Sci. 37, 1726 (1990)); P in InP, 10.4 against 8 eV (+30%, Massarani and Bourgoin, Phys. Rev. B 34, 2470 (1986)); Ga in GaN, 23.7 against 19 eV (+25%, IEEE Trans. Nucl. Sci. (2002)). The median error is 19%, against a pass mark of 25%. Of the 13 pairs whose measured values differ by a factor of 1.5 or more, 11 are in the right order, against a mark of 80%, and the error in their log ratios is 32% of those ratios' size, against a mark of 50%. Our rule for an empty site was changed after InP's first results had been seen. That is 7 of the 14 atoms that were planned, and the rest were left out for their cost and their little use in chips. Indium in InP wasn't among them, as its two measurements disagree (3 to 4 eV, and 6.7), but our 10.4 eV is at least 55% over both, and with 6.7 the pairs' order would just miss its mark. Our damage may be among any element and has to last only a picosecond or less, whereas a measurement is put down to one element, and sees only defects that last far longer."], "members": [{"member": "about 3° off [1 1 1], 5° from pointing at a bonded neighbour", "note": "This ordered crystal stands in for the alloy in chips, which is random.", "r²SCAN": 12.5}, {"member": "about 3° off [−1 −1 −1], 68° from pointing at a bonded neighbour", "note": "This ordered crystal stands in for the alloy in chips, which is random.", "r²SCAN": 7.24}, {"member": "about 3° off [1 0 0], 51° from pointing at a bonded neighbour", "note": "This ordered crystal stands in for the alloy in chips, which is random.", "r²SCAN": 16.4}, {"member": "about 3° off [0 0 1], 55° from pointing at a bonded neighbour", "note": "This ordered crystal stands in for the alloy in chips, which is random.", "r²SCAN": 13.7}, {"member": "random direction 1, along [−0.61 −1 0.69], 12° from pointing at a bonded neighbour", "note": "The site that is emptied is one of As. This ordered crystal stands in for the alloy in chips, which is random.", "r²SCAN": 15.0}, {"member": "random direction 2, along [0.33 −1 −0.5], 25° from pointing at a bonded neighbour", "note": "This ordered crystal stands in for the alloy in chips, which is random. The damage at 11.9 eV lies in a narrow window, since the next stronger kick that was tried, 14.3 eV, left none.", "r²SCAN": 11.4}, {"member": "random direction 3, along [0.79 −1 −0.08], 30° from pointing at a bonded neighbour", "note": "This ordered crystal stands in for the alloy in chips, which is random.", "r²SCAN": 12.5}, {"member": "random direction 4, along [−0.41 −1 −0.02], 41° from pointing at a bonded neighbour", "note": "In this direction the damage was watched three times as long as in others, since that of one kick had healed, or seemed to change, after the usual time. This ordered crystal stands in for the alloy in chips, which is random. At 29.7 eV the interstitial went so far that it ends nearer a periodic image of its vacancy than the vacancy itself.", "r²SCAN": 28.4}, {"member": "random direction 5, along [−0.75 1 0.93], 65° from pointing at a bonded neighbour", "note": "This ordered crystal stands in for the alloy in chips, which is random.", "r²SCAN": 7.93}, {"member": "random direction 6, along [0.32 −1 −0.62], 23° from pointing at a bonded neighbour", "note": "This ordered crystal stands in for the alloy in chips, which is random.", "r²SCAN": 23.7}]}, {"quantity": "the threshold displacement energy for a vacancy and an interstitial, in eV", "methods_and_checks": ["Molecular dynamics in r²SCAN, in VASP, from rest, in cells of about 140 to 200 atoms. The damage may be among any of the crystal's elements, and not only the struck one. In tetrahedral semiconductors this method passed its check against measurements. It sets r²SCAN's least threshold for a vacancy and an interstitial, over 10 to 16 directions, against one study's least threshold for each atom, as measured by irradiation with electrons: Si in Si, 10.4 against 12.9 eV (−19%, Loferski and Rappaport, Phys. Rev. 111, 432 (1958)); Ge in Ge, 9.52 against 14.5 eV (−34%, Loferski and Rappaport, Phys. Rev. 111, 432 (1958)); C in diamond, 31.1 against 35 eV (−11%, Phys. Rev. B 14, 3690 (1976)); C in SiC (3C), 18 against 21 eV (−14%, Limoge, C. R. Physique 9, 370 (2008)); As in GaAs, 10.4 against 10 eV (+4%, Barry et al., IEEE Trans. Nucl. Sci. 37, 1726 (1990)); P in InP, 10.4 against 8 eV (+30%, Massarani and Bourgoin, Phys. Rev. B 34, 2470 (1986)); Ga in GaN, 23.7 against 19 eV (+25%, IEEE Trans. Nucl. Sci. (2002)). The median error is 19%, against a pass mark of 25%. Of the 13 pairs whose measured values differ by a factor of 1.5 or more, 11 are in the right order, against a mark of 80%, and the error in their log ratios is 32% of those ratios' size, against a mark of 50%. Our rule for an empty site was changed after InP's first results had been seen. That is 7 of the 14 atoms that were planned, and the rest were left out for their cost and their little use in chips. Indium in InP wasn't among them, as its two measurements disagree (3 to 4 eV, and 6.7), but our 10.4 eV is at least 55% over both, and with 6.7 the pairs' order would just miss its mark. Our damage may be among any element and has to last only a picosecond or less, whereas a measurement is put down to one element, and sees only defects that last far longer."], "members": [{"member": "about 3° off [1 1 1], 5° from pointing at a bonded neighbour", "note": "The site that is emptied is one of As. This ordered crystal stands in for the alloy in chips, which is random.", "r²SCAN": 15.0}, {"member": "about 3° off [−1 −1 −1], 68° from pointing at a bonded neighbour", "note": "This ordered crystal stands in for the alloy in chips, which is random.", "r²SCAN": 7.24}, {"member": "about 3° off [1 0 0], 51° from pointing at a bonded neighbour", "note": "This ordered crystal stands in for the alloy in chips, which is random.", "r²SCAN": 16.4}, {"member": "about 3° off [0 0 1], 55° from pointing at a bonded neighbour", "note": "This ordered crystal stands in for the alloy in chips, which is random.", "r²SCAN": 13.7}, {"member": "random direction 1, along [−0.61 −1 0.69], 12° from pointing at a bonded neighbour", "note": "The site that is emptied is one of As. This ordered crystal stands in for the alloy in chips, which is random.", "r²SCAN": 15.0}, {"member": "random direction 2, along [0.33 −1 −0.5], 25° from pointing at a bonded neighbour", "note": "The site that is emptied is one of As. This ordered crystal stands in for the alloy in chips, which is random. The damage at 11.9 eV lies in a narrow window, since the next stronger kick that was tried, 14.3 eV, left none.", "r²SCAN": 23.7}, {"member": "random direction 3, along [0.79 −1 −0.08], 30° from pointing at a bonded neighbour", "note": "This ordered crystal stands in for the alloy in chips, which is random.", "r²SCAN": 12.5}, {"member": "random direction 4, along [−0.41 −1 −0.02], 41° from pointing at a bonded neighbour", "note": "In this direction the damage was watched three times as long as in others, since that of one kick had healed, or seemed to change, after the usual time. This ordered crystal stands in for the alloy in chips, which is random. At 29.7 eV the interstitial went so far that it ends nearer a periodic image of its vacancy than the vacancy itself.", "r²SCAN": 28.4}, {"member": "random direction 5, along [−0.75 1 0.93], 65° from pointing at a bonded neighbour", "note": "This ordered crystal stands in for the alloy in chips, which is random.", "r²SCAN": 7.93}, {"member": "random direction 6, along [0.32 −1 −0.62], 23° from pointing at a bonded neighbour", "note": "This ordered crystal stands in for the alloy in chips, which is random.", "r²SCAN": 23.7}]}, {"quantity": "the energy stored in the relaxed damage that the weakest damaging kick leaves, in eV", "methods_and_checks": ["Single points in VASP, without spin, on the damage that r²SCAN's molecular dynamics left, relaxed in r²SCAN. The members' damage may be of different kinds. These energies haven't been checked against measurements."], "members": [{"member": "about 3° off [1 1 1], 5° from pointing at a bonded neighbour", "note": "This ordered crystal stands in for the alloy in chips, which is random.", "r²SCAN": 3.52, "PBEsol": 3.06, "RPBE": 3.15, "HSE06": 3.6}, {"member": "about 3° off [−1 −1 −1], 68° from pointing at a bonded neighbour", "note": "This ordered crystal stands in for the alloy in chips, which is random.", "r²SCAN": 4.65, "PBEsol": 3.92, "RPBE": 3.88, "HSE06": 4.89}, {"member": "about 3° off [1 0 0], 51° from pointing at a bonded neighbour", "note": "This ordered crystal stands in for the alloy in chips, which is random.", "r²SCAN": 4.74, "PBEsol": 4.07, "RPBE": 4.06, "HSE06": 4.96}, {"member": "about 3° off [0 0 1], 55° from pointing at a bonded neighbour", "note": "This ordered crystal stands in for the alloy in chips, which is random.", "r²SCAN": 5.06, "PBEsol": 4.25, "RPBE": 4.25, "HSE06": 5.36}, {"member": "random direction 1, along [−0.61 −1 0.69], 12° from pointing at a bonded neighbour", "note": "The site that is emptied is one of As. This ordered crystal stands in for the alloy in chips, which is random.", "r²SCAN": 5.38, "PBEsol": 4.79, "RPBE": 5.05, "HSE06": 5.44}, {"member": "random direction 2, along [0.33 −1 −0.5], 25° from pointing at a bonded neighbour", "note": "This ordered crystal stands in for the alloy in chips, which is random. The damage at 11.9 eV lies in a narrow window, since the next stronger kick that was tried, 14.3 eV, left none.", "r²SCAN": 3.52, "PBEsol": 3.07, "RPBE": 3.15, "HSE06": 3.6}, {"member": "random direction 3, along [0.79 −1 −0.08], 30° from pointing at a bonded neighbour", "note": "This ordered crystal stands in for the alloy in chips, which is random.", "r²SCAN": 4.66, "PBEsol": 3.92, "RPBE": 3.88, "HSE06": 4.89}, {"member": "random direction 4, along [−0.41 −1 −0.02], 41° from pointing at a bonded neighbour", "note": "In this direction the damage was watched three times as long as in others, since that of one kick had healed, or seemed to change, after the usual time. This ordered crystal stands in for the alloy in chips, which is random. At 29.7 eV the interstitial went so far that it ends nearer a periodic image of its vacancy than the vacancy itself.", "r²SCAN": 4.82, "PBEsol": 4.14, "RPBE": 4.09, "HSE06": 5.04}, {"member": "random direction 5, along [−0.75 1 0.93], 65° from pointing at a bonded neighbour", "note": "This ordered crystal stands in for the alloy in chips, which is random.", "r²SCAN": 4.65, "PBEsol": 3.92, "RPBE": 3.88, "HSE06": 4.89}, {"member": "random direction 6, along [0.32 −1 −0.62], 23° from pointing at a bonded neighbour", "note": "This ordered crystal stands in for the alloy in chips, which is random.", "r²SCAN": 5.78, "PBEsol": 4.97, "RPBE": 5.01, "HSE06": 5.92}], "agreement": {"margin": 0.2, "all methods": {"on_each_member's_sign": {"agree": 10, "disagree": 0}, "on_each_pair's_order": {"agree": 30, "disagree": 0, "too_close_to_tell": 15}}, "PBEsol against r²SCAN": {"on_each_member's_sign": {"agree": 10, "disagree": 0}, "on_each_pair's_order": {"agree": 31, "disagree": 0, "too_close_to_tell": 14}, "mean_difference": -0.667, "mean_absolute_difference_as_percent_of_the_mean_size": 14.3, "mean_absolute_difference_in_changes_between_members_as_percent_of_their_mean_size": 18.5}, "RPBE against r²SCAN": {"on_each_member's_sign": {"agree": 10, "disagree": 0}, "on_each_pair's_order": {"agree": 31, "disagree": 0, "too_close_to_tell": 14}, "mean_difference": -0.638, "mean_absolute_difference_as_percent_of_the_mean_size": 13.6, "mean_absolute_difference_in_changes_between_members_as_percent_of_their_mean_size": 26.4}, "HSE06 against r²SCAN": {"on_each_member's_sign": {"agree": 10, "disagree": 0}, "on_each_pair's_order": {"agree": 33, "disagree": 0, "too_close_to_tell": 12}, "mean_difference": 0.181, "mean_absolute_difference_as_percent_of_the_mean_size": 3.9, "mean_absolute_difference_in_changes_between_members_as_percent_of_their_mean_size": 12.1}}}]}